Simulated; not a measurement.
{"formula": "LaRuGa5", "space_group": "P4/mmm", "property": "electric field gradients and quadrupole couplings", "method": {"name": "r²SCAN", "program": "dft", "known_error": "In our tests on 74 crystals, 83 quadrupole couplings of various elements lay typically 10% from the measured ones, and within 25% four times in five, though small ones can be far off."}, "notes": ["The gradients are for atoms at rest. Vzz is the tensor's principal value of largest size. A coupling is the size of eQVzz/h, for the isotope's tabulated quadrupole moment Q (Stone, IAEA, INDC(NDS)-0833, 2021). A site's number counts its element's sites in the structure's order."], "caution": "Some of these results are doubtful; see the notes after them.", "structure": {"cell": {"a": 4.398, "c": 7.064}, "sites": [["La", "1a", 0, 0, 0], ["Ru", "1b", 0, 0, 0.5], ["Ga", "1c", 0.5, 0.5, 0], ["Ga", "4i", 0, 0.5, 0.3155]], "relaxed_in": "r²SCAN", "starting_structure": "a calculated one from the Open Quantum Materials Database"}, "values": {"sites": {"La": {"Vzz_1e21_V_per_m2": -2.32, "asymmetry": 0.0, "isotope": "139La", "quadrupole_coupling_size_MHz": 11.6, "highest_NQR_line_MHz": 2.48}, "Ru": {"Vzz_1e21_V_per_m2": -0.53, "asymmetry": 0.0, "isotope": "101Ru", "quadrupole_coupling_size_MHz": 5.93, "highest_NQR_line_MHz": 1.78}, "Ga1": {"Vzz_1e21_V_per_m2": 5.79, "asymmetry": 0.0, "Vzz_axis": "along c", "isotope": "69Ga", "quadrupole_coupling_size_MHz": 23.9, "highest_NQR_line_MHz": 12.0}, "Ga2": {"Vzz_1e21_V_per_m2": 14.0, "asymmetry": 0.57, "Vzz_axis": "at right angles to c", "isotope": "69Ga", "quadrupole_coupling_size_MHz": 57.8, "highest_NQR_line_MHz": 30.4}}}, "ground_state": {"method": "r²SCAN", "program": "dft", "energy_above_hull_meV_per_atom": 100, "magnetic_order": "none"}, "notes_on_the_results": {"notes": ["By Löwdin's projections, Ga1's p orbital along the axis of Vzz holds 0.59 electrons, and the two across it 0.68 each on average; Ga2's p orbital along the axis of Vzz holds 0.47 electrons, and the two across it 0.72 each on average. These counts move charge from anions to cations, so they compare only between sites with like neighbours, and to about 0.03 electron. In our tests such counts followed large changes of a gradient, but not always those of about 10%.", "At La and Ru, a coarser mesh of k-points may change the gradient by up to a quarter, or by 0.04 × 10²¹ V/m² where it is small."]}, "run_times": {"this_property": ["r²SCAN single point with electric field gradients (7 atoms, 2,704 k-points): 10 s on 16 vCPUs (AMD EPYC).", "r²SCAN single point with electric field gradients (7 atoms, 1,400 k-points): 21 s on 4 vCPUs (AMD EPYC).", "r²SCAN single point (7 atoms, 640 k-points): 18 s on 4 vCPUs (AMD EPYC).", "Together these used 5.3 vCPU-minutes."]}}